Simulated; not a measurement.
{"formula": "Zn2SnGeAs4", "space_group": "I-4", "property": "band gap under pressure", "method": {"name": "r²SCAN, from cells of slightly less and more volume with the shape and atoms relaxed, at 0 K", "program": "dft", "known_error": "In our tests of r²SCAN on nine mostly stiff crystals without moments, the gap's dE/d ln V was on average 1.0 eV from the measured one and its dE/dP 7 meV per GPa, though a soft crystal's error per GPa can be many times that."}, "notes": ["The slopes leave out spin–orbit coupling, which can change them."], "caution": "The crystal's structure or ground state is in some doubt; see the notes after the results.", "structure": {"cell": {"a": 5.767, "c": 11.492}, "sites": [["Zn", "2a", 0, 0, 0], ["Zn", "2c", 0, 0.5, 0.25], ["Sn", "2b", 0, 0, 0.5], ["Ge", "2d", 0, 0.5, 0.75], ["As", "8g", 0.236, 0.2392, 0.8698]], "relaxed_in": "r²SCAN", "starting_structure": "a calculated one from the Open Quantum Materials Database"}, "values": {"gap_slope_with_pressure_meV_per_GPa": 86.8, "gap_slope_with_log_volume_eV": -5.72, "least_direct_gap_slope_with_log_volume_eV": -5.72, "hydrostatic_bulk_modulus_GPa": 65.8}, "ground_state": {"method": "r²SCAN", "program": "dft", "energy_above_hull_meV_per_atom": 6, "band_gap_eV": 0.48, "band_gap_with_spin_orbit_eV": 0.38, "magnetic_order": "none"}, "notes_on_the_results": {"notes": ["With 2% less and more volume (steps of 0.02 in ln V), and the shape and atoms relaxed, the pressure changes by +1.38 and −1.26 GPa, which is a bulk modulus of 65.8 GPa. Each 1% of volume changes a by 0.34% and c by 0.32%.", "The r²SCAN gap changes by +114 meV when squeezed and by −115 meV when stretched, so dE/d ln V is −5.72 eV and dE/dP is 86.8 meV per GPa.", "The gap stays direct, so the least direct gap has nearly the same slope.", "The remaining notes are on the crystal's structure and ground state.", "In r²SCAN, a gap as narrow as this crystal's is often half the real one, or less."]}, "run_times": {"this_property": ["r²SCAN relaxation in a fixed cell, 5 runs (8 atoms, 200 k-points): from 6 s (1 step) to 39 s (4 steps) on 16 vCPUs (AMD EPYC), summing to 77 s.", "r²SCAN single point with band energies, 3 runs (8 atoms, 128 k-points, bands at 44 k-points): 17 to 18 s each on 4 vCPUs (AMD EPYC), summing to 53 s.", "Together these used 24 vCPU-minutes."]}}